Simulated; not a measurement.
{"formula": "AgGaS2", "space_group": "I-42d", "property": "relaxed structure and ground state", "method": {"name": "LDA", "program": "dft", "in_general": "The crystal is relaxed with density functional theory in a plane-wave PAW code, using LDA, the local density approximation, with spin. DFT starts from a learned potential's guess (PET-MAD or PET-OMat) where that lies near the starting structure, and from the starting structure too where the guess goes far. A few collinear magnetic orders are tried wherever a moment survives, and the relaxation keeps the starting symmetry unless such an order lowers it. All this is at 0 K, for perfectly ordered crystals, without zero-point energy, spin–orbit coupling, a Hubbard U or long-range dispersion forces.", "caveats": ["Its PAW files were made for PBE, and in tests two programs' LDA formation energies typically differed by 0.01 eV per atom, and by 0.02 in oxides."]}, "structure": {"cell": {"a": 5.576, "c": 10.428}, "sites": [["Ag", "4a", 0, 0, 0], ["Ga", "4b", 0, 0, 0.5], ["S", "8d", 0.2798, 0.25, 0.125]], "relaxed_in": "LDA", "starting_structure": "a measured one from the Crystallography Open Database", "before_relaxation": {"space_group": "I-42d", "cell": {"a": 5.743, "c": 10.26}, "sites": [["Ag", "4a", 0, 0, 0], ["Ga", "4b", 0, 0, 0.5], ["S", "8d", 0.28, 0.25, 0.125]]}}, "values": {"volume_Å3_per_atom": 20.27, "density_g_per_cm3": 4.95, "formation_energy_eV_per_atom": -0.531, "band_gap_eV": 0.92, "least_direct_gap_eV": 0.92, "magnetic_order": "none"}, "measured": ["Measured at an unlisted temperature: a = 5.743 Å and c = 10.260 Å (Hahn et al., Zeitschrift für anorganische und allgemeine Chemie, 1953; COD 1509348). The relaxed volume is 4.2% smaller. In the measured cell, the relaxed fractional coordinates put every atom within 0.01 Å of its measured place."], "notes_on_the_results": {"notes": ["Relaxed AgGaS₂: space group I-42d, 8 atoms in the primitive cell, 20.27 Å³ per atom, 4.95 g/cm³", "Neighbours: Ag has 4 S at 2.47 Å [AgS₄ tetrahedron, angles 106 to 116°]. Ga has 4 S at 2.27 Å [GaS₄ tetrahedron]. S has 2 Ga at 2.27 Å and 2 Ag at 2.47 Å. The shortest Ag–Ag distance is 3.82 Å, Ag–Ga 3.82 Å and Ga–Ga 3.82 Å.", "Formation energy: −0.531 eV per atom, from fcc Ag (space group Fm-3m), α-Ga (space group Cmce) and orthorhombic S₈ (space group Fddd).", "Magnetism: no moments survive from a start with parallel spins.", "Band gap (LDA): 0.92 eV, direct, at Γ."]}, "run_times": {"this_calculation": ["LDA single point, 3 runs (8 atoms): from 13 s (245 k-points) to 24 s (75 k-points, spin-polarised) on 4 vCPUs (Intel Xeon), summing to 51 s.", "LDA relaxation, 2 runs (8 atoms): 20 s (75 k-points, 5 steps) and 20 s (147 k-points, 2 steps) on 4 vCPUs (Intel Xeon).", "LDA single point with band energies, 2 runs (8 atoms, 147 k-points): 11 s (bands at 3 k-points) and 32 s (bands at 90 k-points) on 4 vCPUs (Intel Xeon).", "Together these used 8.9 vCPU-minutes."]}}